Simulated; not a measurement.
{"material": "amorphous SiO₂/largely crystalline HfO₂ with an oxide layer of Pr, at 3.6×10¹⁴ cations/cm²", "family": "thinner and thicker dipole layers between amorphous silica and largely crystalline hafnia", "design": {"dopant": "Pr", "codopant": null, "share": 50, "cations": 4}, "added_cations_1e14_per_cm2": {"Pr": 3.63}, "method": "Learned potentials made this structure. NEP89 quenched the two films, and PET-MAD relaxed them, and then, with every mass set to 25 u, melted the middle of the stack at 5000 K, held it at 3200 K for 4.5 ps, cooled it to 1400 K in 9 ps and then to 100 K, and relaxed it. r²SCAN in our DFT code at 500 eV (PAW, Γ point, dipole correction) then relaxed it for up to 12 steps, towards 0.12 eV/Å. Atoms tagged 0 stayed where the potentials put them, and those tagged 2 moved as one body. The undoped stacks' and crystalline oxides' values were calculated beforehand in our DFT code, with the same PAW files. A threshold shift is the vacuum step of a blank, which is the same stack with a layer of HfO₂, less this stack's. The learned potential is poor for open 4f shells, so it melted La in place of Pr, and only the DFT relaxation tells the two apart. There Pr is trivalent, with its 4f electrons held in the core, so their levels are left out of the gap. The blank's layer has as many cations as this one. What HSE06 adds to the blank is taken from a blank with eight. No cell was tested for whether bonds still join the silica to the hafnia.", "check_against_measurements": "At this dose the method failed its check. With La, Al and Y, mean shifts from the blank were 0.165 V off, where predicting no shift gives 0.166, though the three came out in the measured order. From the stack with no layer, which wasn't the check's zero, they were 0.05 V off. The measured values were interpolated or scaled from other doses, and the other elements and quantities are unchecked at this one. No measured shift was compared for Pr.", "limits": "There is no silicon channel, gate metal or fixed charge, and the layer was put at the interface by hand. The potentials have no explicit long-range electrostatics. PET-MAD's energies favour large dipoles more than r²SCAN's do, so it probably exaggerates differences between layers. The slab's free faces can set its gap. The melt's height is fixed by an assumed volume for each oxide, which the added thickness mostly repeats.", "note": "This is one small glass. Its step scatters from glass to glass by 0.6 to 1.2 V, depending on the layer, so only the mean of many is a prediction. A state's shares are as our DFT code divides it among the atoms, and another division would give other shares.", "caution": "Some of these results are doubtful; see the notes after them.", "zero_of_the_shifts": "The blank only adds HfO₂ to HfO₂, which should shift nothing, yet its vacuum step lies 0.21 ± 0.05 V from that of the stack with no layer, for an unknown cause. So the zero of these shifts is unsure by about that much, and those from the blank were mostly more negative than the measured ones.", "threshold_shift_of_all_cells_V": {"mean": -0.309, "standard_error": 0.072, "cells": 127, "mean_from_the_stack_with_no_layer": -0.095}, "r2SCAN": {"vacuum_step_hafnia_less_silica_eV": -1.599, "slab_gap_eV": 4.021, "highest_filled_state_shares": {"O": 0.95, "Si": 0.01, "Hf": 0.01, "Pr": 0.03}, "lowest_empty_state_shares": {"O": 0.39, "Si": 0.0, "Hf": 0.61, "Pr": 0.0}, "threshold_shift_V": 0.328, "largest_force_left_eV_per_angstrom": 0.07, "dopants": {"Pr": {"effective_coordination_number": 4.44, "oxygen_bond_angstrom": 2.343, "share_of_its_oxygens_on_Si": 0.6, "share_of_its_oxygens_on_Hf": 0.53}}, "Si_O_Si_bridges": 42, "oxygens_on_one_Si": 12, "O_O_bonds": 0}, "structure_from_the_learned_potentials": {"cell_angstrom": [10.5, 10.5, 28.0], "elements": "O O Si Si O O O O O Si O O O Si Si Si O O Si O Si O O Si O Si O Si O O O O O O O Si Si O Si O Si Si Si O O O Si Si O Si O O O O Si O O Si O O O O O O Si O O O O O Si O Hf O O O O Hf Hf Hf O O O O O Hf O Hf O Hf O O O O Hf Hf O O Hf O O O Hf Hf Hf O O O O Hf O O Hf O O Hf Hf O O O O O O O O Hf O Hf O O O O Hf O O O Hf Hf O Hf O O Hf O Pr O Pr O Pr O Pr O O O", "tags": "0101110001010011111010110011101101100000001000010100000110111011010100112212122211112121211122221212111212221122211211221221111211121221222112121111111111", "positions_angstrom": [[4.548, 9.423, 6.264], [9.938, 3.548, 9.275], [1.286, 8.733, 8.874], [0.756, 2.679, 9.598], [3.626, 1.599, 13.683], [3.724, 1.923, 10.999], [8.358, 1.677, 8.435], [8.595, 7.397, 7.728], [8.01, 4.345, 7.54], [4.982, 5.637, 10.023], [7.079, 8.586, 5.775], [0.652, 1.821, 10.98], [4.397, 6.359, 8.651], [4.321, 5.8, 7.155], [7.256, 7.579, 13.332], [2.09, 1.022, 14.013], [8.904, 8.472, 10.188], [4.908, 5.814, 13.961], [7.91, 5.385, 11.099], [0.946, 1.65, 8.417], [9.357, 7.263, 9.195], [2.76, 8.645, 8.186], [6.325, 1.255, 9.853], [3.879, 2.719, 12.444], [8.089, 6.135, 5.549], [7.242, 4.876, 6.195], [5.716, 7.935, 12.957], [3.59, 2.875, 9.692], [2.254, 0.04, 15.282], [6.336, 0.711, 5.293], [5.435, 3.032, 12.773], [4.352, 6.303, 11.335], [6.229, 2.314, 7.332], [0.648, 5.576, 17.115], [2.81, 3.883, 12.502], [0.662, 1.818, 6.806], [0.393, 9.435, 6.199], [3.767, 2.085, 8.267], [6.037, 2.273, 5.734], [2.039, 2.406, 6.23], [8.977, 3.139, 8.004], [6.831, 1.205, 8.333], [0.786, 0.209, 11.349], [0.237, 0.528, 5.9], [6.647, 10.227, 7.712], [4.456, 2.57, 5.594], [3.451, 2.866, 6.849], [9.293, 8.798, 11.752], [1.895, 8.942, 5.757], [4.446, 6.927, 12.844], [9.952, 2.892, 6.721], [6.951, 3.549, 5.223], [3.434, 4.455, 7.131], [9.718, 8.455, 5.606], [8.378, 7.651, 6.141], [4.635, 4.067, 9.858], [2.084, 3.578, 9.722], [3.227, 8.516, 6.612], [8.01, 8.897, 12.727], [7.796, 6.325, 12.427], [1.64, 0.111, 12.717], [3.613, 6.975, 6.284], [7.613, 7.332, 14.896], [6.583, 5.623, 10.18], [6.135, 9.835, 6.214], [9.072, 5.929, 10.066], [0.512, 7.299, 9.05], [10.458, 7.919, 12.39], [0.296, 9.447, 7.812], [5.799, 5.492, 6.589], [4.493, 5.497, 15.479], [1.347, 9.694, 10.208], [1.335, 0.117, 21.247], [5.17, 8.871, 20.768], [9.048, 7.225, 18.599], [10.466, 0.121, 22.72], [1.004, 7.104, 19.217], [9.172, 1.866, 22.348], [1.334, 7.117, 21.246], [9.172, 8.865, 22.35], [7.037, 3.61, 15.33], [8.937, 9.016, 16.856], [3.891, 10.3, 18.364], [9.058, 0.055, 18.896], [5.215, 7.12, 22.726], [7.673, 7.277, 16.895], [8.027, 0.116, 22.776], [4.97, 5.534, 18.632], [2.447, 1.867, 20.964], [9.932, 5.321, 18.68], [5.934, 3.619, 18.746], [0.807, 5.378, 14.327], [10.467, 7.12, 22.721], [8.026, 3.617, 22.775], [3.919, 8.865, 22.351], [6.583, 7.117, 21.252], [4.2, 3.897, 15.554], [10.419, 5.373, 20.763], [2.149, 0.274, 17.309], [7.695, 1.867, 20.964], [3.865, 7.384, 18.619], [6.385, 7.075, 19.063], [7.476, 3.504, 17.239], [1.334, 3.617, 21.247], [5.218, 8.828, 18.697], [8.026, 7.116, 22.777], [5.215, 0.119, 22.725], [7.696, 5.368, 20.963], [1.146, 2.317, 14.217], [4.892, 1.672, 18.524], [7.697, 8.866, 20.964], [5.215, 3.619, 22.726], [3.919, 5.366, 22.352], [3.047, 7.6, 13.164], [3.284, 2.043, 17.503], [3.92, 1.866, 22.353], [7.715, 0.07, 17.416], [6.372, 8.922, 17.075], [10.42, 8.871, 20.764], [5.169, 5.372, 20.769], [3.197, 4.987, 18.098], [10.466, 3.618, 22.719], [2.774, 3.618, 22.775], [8.835, 3.576, 18.891], [3.123, 6.373, 15.806], [10.131, 1.953, 18.675], [8.623, 1.846, 17.092], [6.584, 0.116, 21.253], [6.375, 0.155, 19.09], [0.864, 3.612, 19.091], [6.044, 1.583, 16.875], [2.775, 0.116, 22.775], [2.211, 6.79, 17.615], [10.419, 1.872, 20.762], [2.448, 8.867, 20.96], [1.098, 0.112, 19.099], [9.171, 5.367, 22.349], [6.583, 3.617, 21.252], [5.168, 1.872, 20.768], [5.697, 2.347, 14.77], [1.367, 8.707, 17.178], [2.774, 7.117, 22.774], [10.265, 8.846, 18.584], [2.447, 5.367, 20.962], [1.204, 7.627, 14.287], [0.753, 1.691, 17.041], [7.352, 1.729, 11.812], [8.316, 5.335, 17.18], [1.875, 3.691, 16.295], [9.717, 10.402, 11.66], [0.584, 4.118, 12.687], [6.867, 1.098, 13.924], [8.32, 3.906, 11.6], [5.612, 5.894, 16.677]]}, "structure_after_r2SCAN": {"cell_angstrom": [10.5, 10.5, 28.0], "elements": "O O Si Si O O O O O Si O O O Si Si Si O O Si O Si O O Si O Si O Si O O O O O O O Si Si O Si O Si Si Si O O O Si Si O Si O O O O Si O O Si O O O O O O Si O O O O O Si O Hf O O O O Hf Hf Hf O O O O O Hf O Hf O Hf O O O O Hf Hf O O Hf O O O Hf Hf Hf O O O O Hf O O Hf O O Hf Hf O O O O O O O O Hf O Hf O O O O Hf O O O Hf Hf O Hf O O Hf O Pr O Pr O Pr O Pr O O O", "tags": "0101110001010011111010110011101101100000001000010100000110111011010100112212122211112121211122221212111212221122211211221221111211121221222112121111111111", "positions_angstrom": [[4.548, 9.423, 6.264], [9.925, 3.59, 9.263], [1.286, 8.733, 8.874], [0.758, 2.734, 9.547], [3.273, 1.759, 13.61], [3.549, 1.954, 10.948], [8.358, 1.677, 8.435], [8.595, 7.397, 7.728], [8.01, 4.345, 7.54], [4.92, 5.639, 10.017], [7.079, 8.586, 5.775], [0.629, 1.9, 10.931], [4.397, 6.359, 8.651], [4.321, 5.8, 7.155], [7.043, 7.715, 13.184], [1.739, 1.166, 13.901], [8.781, 8.516, 10.078], [4.552, 6.046, 13.892], [7.834, 5.47, 11.102], [0.946, 1.65, 8.417], [9.347, 7.281, 9.186], [2.76, 8.645, 8.186], [6.282, 1.288, 9.837], [3.584, 2.831, 12.341], [8.089, 6.135, 5.549], [7.242, 4.876, 6.195], [5.542, 8.021, 12.675], [3.548, 2.912, 9.643], [1.837, 0.194, 15.178], [6.336, 0.711, 5.293], [5.139, 3.14, 12.688], [4.168, 6.29, 11.258], [6.229, 2.314, 7.332], [0.05, 5.74, 16.928], [2.538, 4.002, 12.312], [0.662, 1.818, 6.806], [0.393, 9.435, 6.199], [3.767, 2.085, 8.267], [6.037, 2.273, 5.734], [2.039, 2.406, 6.23], [8.977, 3.139, 8.004], [6.831, 1.205, 8.333], [0.633, 0.277, 11.244], [0.237, 0.528, 5.9], [6.647, 10.227, 7.712], [4.456, 2.57, 5.594], [3.451, 2.866, 6.849], [9.106, 8.936, 11.62], [1.895, 8.942, 5.757], [4.22, 7.083, 12.676], [9.952, 2.892, 6.721], [6.951, 3.549, 5.223], [3.434, 4.455, 7.131], [9.718, 8.455, 5.606], [8.378, 7.651, 6.141], [4.641, 4.053, 9.854], [2.068, 3.656, 9.582], [3.227, 8.516, 6.612], [7.826, 9.035, 12.602], [7.704, 6.434, 12.404], [1.38, 0.157, 12.668], [3.613, 6.975, 6.284], [7.206, 7.505, 14.774], [6.518, 5.685, 10.188], [6.135, 9.835, 6.214], [9.048, 5.968, 10.106], [0.512, 7.299, 9.05], [10.273, 8.079, 12.259], [0.296, 9.447, 7.812], [5.799, 5.492, 6.589], [3.985, 5.7, 15.346], [1.278, 9.734, 10.18], [0.618, 0.294, 21.067], [4.453, 9.049, 20.588], [8.393, 7.415, 18.438], [9.749, 0.298, 22.54], [0.339, 7.281, 19.023], [8.455, 2.044, 22.168], [0.617, 7.295, 21.066], [8.455, 9.043, 22.17], [6.481, 3.812, 15.231], [8.308, 9.217, 16.702], [3.235, 10.484, 18.202], [8.389, 0.244, 18.718], [4.498, 7.298, 22.546], [7.067, 7.455, 16.753], [7.31, 0.294, 22.596], [4.31, 5.722, 18.484], [1.73, 2.045, 20.784], [9.313, 5.506, 18.487], [5.284, 3.803, 18.634], [0.584, 5.55, 14.176], [9.75, 7.297, 22.541], [7.309, 3.795, 22.594], [3.202, 9.043, 22.171], [5.866, 7.295, 21.072], [3.631, 4.116, 15.392], [9.702, 5.55, 20.583], [1.518, 0.478, 17.157], [6.978, 2.045, 20.784], [3.206, 7.559, 18.474], [5.718, 7.267, 18.914], [6.85, 3.72, 17.141], [0.617, 3.795, 21.067], [4.564, 9.008, 18.513], [7.309, 7.294, 22.597], [4.498, 0.296, 22.545], [6.978, 5.546, 20.783], [0.774, 2.452, 14.031], [4.238, 1.852, 18.376], [6.98, 9.044, 20.784], [4.498, 3.796, 22.546], [3.202, 5.544, 22.172], [2.871, 7.871, 12.904], [2.652, 2.235, 17.344], [3.203, 2.043, 22.173], [7.071, 0.26, 17.222], [5.732, 9.086, 16.898], [9.703, 9.049, 20.584], [4.452, 5.549, 20.589], [2.561, 5.174, 17.89], [9.749, 3.796, 22.539], [2.057, 3.795, 22.594], [8.201, 3.763, 18.754], [2.673, 6.672, 15.676], [9.484, 2.133, 18.477], [7.982, 2.045, 16.942], [5.867, 0.294, 21.073], [5.707, 0.323, 18.913], [0.218, 3.79, 18.916], [5.41, 1.774, 16.746], [2.058, 0.294, 22.595], [1.572, 6.983, 17.443], [9.702, 2.049, 20.582], [1.731, 9.045, 20.78], [0.418, 0.29, 18.913], [8.454, 5.544, 22.169], [5.866, 3.795, 21.072], [4.451, 2.05, 20.588], [5.23, 2.461, 14.696], [0.734, 8.884, 16.967], [2.057, 7.294, 22.594], [9.604, 9.041, 18.381], [1.73, 5.545, 20.782], [1.051, 7.838, 14.1], [0.131, 1.891, 16.843], [7.062, 1.877, 11.864], [7.74, 5.514, 17.028], [1.324, 3.898, 16.111], [9.533, 10.534, 11.469], [0.302, 4.257, 12.511], [6.473, 1.196, 14.001], [8.216, 3.981, 11.626], [5.08, 6.052, 16.577]]}, "notes_on_the_results": {"known_limit": "Where our DFT code holds a lanthanide's 4f shell in the core, it uses pslibrary's PAW files with an added f projector. That projector was set by agreement with VASP, so a repeat in VASP isn't wholly independent. "}, "run_times": ["melt and quench of 2 cells with the learned potential PET-MAD, 64 runs (154 atoms): 2,975 to 7,373 s each on 4 vCPUs (AMD EPYC, Intel Xeon).", "r²SCAN relaxation in our DFT code, 128 runs (154 atoms): 126 to 710 s each on 16 vCPUs (AMD EPYC, Intel Xeon).", "HSE06 single point in our DFT code, 4 runs (154 atoms): 412 to 942 s each on 16 vCPUs (AMD EPYC, Intel Xeon)."]}